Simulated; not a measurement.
{"formula": "YCo5Si3", "space_group": "P6_3/m", "property": "vacancy", "of": {"defect": "Y vacancy", "charge": 0}, "method": {"name": "r²SCAN supercell, relaxed in a fixed cell", "program": "dft", "known_error": "In 25 pure metals the vacancy's energy was 0.3 eV from the measured one on average and up to 1.1 eV off; no alloy or metallic compound was checked, and of magnetic compounds only two oxides, whose O vacancies were 0.3 and 0.9 eV too high."}, "notes": ["The remaining notes are on the crystal's structure and ground state.", "r²SCAN puts the magnetic metals Cr, Fe and Co too low in energy beside many of their compounds, so one that has been made can seem unstable, most of all where that element is among its competing phases.", "r²SCAN can give a metal moments that are too large, or that the real one lacks, and can choose the wrong order."], "caution": "The crystal's structure or ground state is in some doubt; see the notes after the results.", "structure": {"cell": {"a": 14.567, "c": 3.684}, "sites": [["Y", "6h", 0.1012, 0.3936, 0.25], ["Co", "6h", 0.0302, 0.1247, 0.25], ["Co", "6h", 0.048, 0.7806, 0.25], ["Co", "6h", 0.2253, 0.6523, 0.25], ["Co", "6h", 0.4134, 0.1467, 0.25], ["Co", "6h", 0.5336, 0.0744, 0.25], ["Si", "6h", 0.063, 0.63, 0.25], ["Si", "6h", 0.2465, 0.1275, 0.25], ["Si", "6h", 0.5574, 0.3178, 0.25]], "relaxed_in": "r²SCAN", "starting_structure": "a calculated one from the Materials Project"}, "values": {"formation_energy_with_its_atom_put_in_its_element_eV": null, "element_as": null, "change_of_net_moment_muB": null}, "ground_state": {"method": "r²SCAN", "program": "dft", "energy_above_hull_meV_per_atom": 40, "magnetic_order": "ferromagnetic", "kind_of_order_is_decided_in_this_method": false}, "notes_on_the_results": {"notes": ["Its energy isn't settled. It changes the moments of atoms over 5.0 Å away by up to 0.4 μB, so the supercell has left the crystal's magnetic state. In a supercell of 162 atoms that repeats every 11.1 Å, the calculation gave 4.65 eV for the vacancy, against hcp Y (space group P6_3/mmc, ferromagnetic in r²SCAN, unlike the real metal; the moments lower that metal by about 40 meV per Y atom). The cell's net moment changed by +2.25 μB. A lone vacancy's energy in this crystal may be very different, so nothing here counts as a value. A learned potential (PET-OMat) gave DFT its first guess.", "The remaining notes are on the crystal's structure and ground state.", "The magnetic order is undecided, since the lowest states are too close to rank with confidence."]}, "run_times": {"this_property": ["Choice of a supercell: 1 s on 16 vCPUs (Intel Xeon).", "The learned potential PET-OMat, relaxations of a supercell with a vacancy (161 atoms, 1 defect position): 53 s on 16 vCPUs (AMD EPYC).", "r²SCAN relaxation in a fixed cell, 2 runs (12 k-points, spin-polarised, 5 steps): 31 min (162 atoms) and 46 min (161 atoms) on 16 vCPUs (Intel Xeon).", "r²SCAN single point, 3 runs (spin-polarised): from 41 s (54 atoms, 36 k-points) to 17 min (161 atoms, 12 k-points) on 16 vCPUs (Intel Xeon), summing to 21 min.", "r²SCAN single point (161 atoms, 96 k-points, spin-polarised): 46 min on 32 vCPUs (Intel Xeon).", "Together these used 51 vCPU-hours.", "Its runs, timed or not, include those on the perfect crystal, but not any shared ones behind its element's energy."]}}